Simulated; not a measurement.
{"formula": "AgMg2GaS4", "space_group": "I-42m", "property": "lattice thermal conductivity", "of": {"temperature_K": 600}, "method": {"name": "the phonons' Boltzmann equation with three-phonon, four-phonon and isotope scattering, and wave-like tunnelling between branches, on forces from r²SCAN", "program": "The DFT code, phono3py 4.13 and FourPhonon 1.3, with our own scripts for the force constants", "known_error": "In our test of r²SCAN near 300 K on 7 crystals with such strongly damped phonons, it was typically a factor of 1.4 from the measured value, and mostly too low."}, "notes": ["The crystal is taken as perfectly ordered, and any mixing of its elements on one kind of site, as in a solid solution, would usually lower the conductivity, and greatly if their masses differ widely.", "The conductivity is a mean over directions, for the perfect lattice as it is at 0 K, whether or not that survives to this temperature.", "The force constants were fitted to the forces in 140 randomly displaced supercells, with Born charges found by perturbation theory with r²SCAN.", "The strongest bonds set the cubic forces' share, which says little of a loosely held atom.", "The carriers' medians are weighted by the heat that each mode carries, and that of the free path needn't be the product of the other two. These medians follow whichever modes still carry the heat, so more scattering can raise them.", "Branches are counted from the lowest at each wavevector.", "The phonons' mesh has 1,210 wavevectors, and a listed mode's share of the heat is that of all its equivalent wavevectors together. The modes nearest Γ also stand for the longer waves that the mesh misses, so their shares, and those of the lowest frequencies, depend on the mesh. The four-phonon rates are sampled at random, so the lifetime and share of a mode that is scattered mostly that way can be far off.", "Tunnelling between branches is in the conductivity, and is left out of the shares of the heat and of the medians.", "The grains' walls are taken to scatter every phonon. The values by axis within one grain have the bulk crystal's tunnelling.", "Wavevectors q are in the reciprocal axes of the conventional cell.", "The remaining notes are on the crystal's structure and ground state.", "r²SCAN puts Cu's and Ag's filled d levels too high, so such a compound's gap is typically 0.6 to 1.1 eV too narrow, and can close."], "caution": "Some of these results are doubtful; see the notes after them.", "values": {"conductivity_W_per_m_K": 1.6, "conductivity_by_axis_W_per_m_K": {"a": 1.7, "b": 1.7, "c": 1.4}, "isotopically_pure_conductivity_W_per_m_K": 1.6, "conductivity_in_100_nm_grains_W_per_m_K": 1.2, "conductivity_by_axis_within_one_100_nm_grain_W_per_m_K": {"a": 1.3, "b": 1.3, "c": 1.1}, "frequency_below_which_heat_is_carried_in_100_nm_grains_cm-1": {"50%": 77, "90%": 196}, "percent_of_heat_by_the_lowest_three_branches_in_100_nm_grains": 45, "lattice_thermal_diffusivity_mm2_per_s": 0.87, "isochoric_heat_capacity_MJ_per_m3_K": 1.82, "heat_carriers": {"median_free_path_nm": 15, "median_speed_km_per_s": 2.2, "median_lifetime_ps": 6.4, "percent_of_heat_capacity_that_carries_half_the_heat": 0.65}, "frequency_below_which_heat_is_carried_cm-1": {"50%": 36, "90%": 153}, "percent_of_heat_by_frequency_cm-1": {"0 to 50": 58, "50 to 100": 15, "100 to 150": 17, "150 to 200": 4, "200 to 250": 1, "250 to 300": 2, "over 300": 4}, "percent_of_heat_by_branch": {"1": 28, "2": 23, "3": 8, "4": 5, "5": 5, "6": 7, "7 to 24": 25}, "modes_that_carry_the_most_heat": [{"branch": 1, "at": "q = (1/11, 0, 0)", "equivalent_wavevectors": 4, "frequency_cm-1": 14, "speed_km_per_s": 2.6, "lifetime_ps": 100, "percent_of_heat": 6.9}, {"branch": 2, "at": "q = (1/11, 0, 0)", "equivalent_wavevectors": 4, "frequency_cm-1": 15, "speed_km_per_s": 2.8, "lifetime_ps": 80, "percent_of_heat": 6.0}, {"branch": 1, "at": "q = (1/11, 0, 1/5)", "equivalent_wavevectors": 8, "frequency_cm-1": 15, "speed_km_per_s": 1.9, "lifetime_ps": 56, "percent_of_heat": 3.8}, {"branch": 2, "at": "q = (1/11, 0, 1/5)", "equivalent_wavevectors": 8, "frequency_cm-1": 25, "speed_km_per_s": 2.7, "lifetime_ps": 23, "percent_of_heat": 3.2}, {"branch": 3, "at": "q = (1/11, 0, 0)", "equivalent_wavevectors": 4, "frequency_cm-1": 26, "speed_km_per_s": 4.6, "lifetime_ps": 13, "percent_of_heat": 2.8}, {"branch": 2, "at": "q = (1/11, 1/11, 1/5)", "equivalent_wavevectors": 8, "frequency_cm-1": 22, "speed_km_per_s": 2.2, "lifetime_ps": 31, "percent_of_heat": 2.5}, {"branch": 1, "at": "q = (1/11, 1/11, 1/5)", "equivalent_wavevectors": 8, "frequency_cm-1": 20, "speed_km_per_s": 2.0, "lifetime_ps": 36, "percent_of_heat": 2.3}, {"branch": 2, "at": "q = (1/11, 1/11, 0)", "equivalent_wavevectors": 4, "frequency_cm-1": 24, "speed_km_per_s": 2.9, "lifetime_ps": 32, "percent_of_heat": 2.3}], "heat_capacity_weighted_anharmonic_linewidth_percent_of_frequency": 4.8, "that_linewidth_without_four_phonon_scattering_percent": 3.2, "cubic_forces_at_classical_thermal_displacements_percent_of_harmonic": 30, "four_phonon_percent_of_heat_carrying_phonons_scattering": 34, "tunnelling_percent_of_conductivity": 15}, "structure": {"cell": {"a": 5.737, "c": 10.749}, "sites": [["Ag", "2a", 0, 0, 0], ["Mg", "4d", 0, 0.5, 0.25], ["Ga", "2b", 0, 0, 0.5], ["S", "8i", 0.2285, 0.2285, 0.3763]], "relaxed_in": "r²SCAN", "starting_structure": "a calculated one from the Alexandria database"}, "ground_state": {"method": "r²SCAN", "program": "dft", "energy_above_hull_meV_per_atom": 12, "magnetic_order": "none"}, "notes_on_the_results": {"notes": ["The conductivity would be 49% higher without four-phonon scattering, and unchanged in the relaxation-time approximation.", "Our own correction for the longest sound waves, which phono3py's mesh samples poorly, gives 12% of the conductivity.", "Tunnelling isn't calculated again for the mean values without four-phonon scattering, with one isotope of each element and in grains, but is held at 0.24 W/(m K).", "By the fitted force constants, the lowest optical mode at Γ is 61 cm⁻¹, moving the atoms mostly along c, with 63% of its kinetic energy on Ag, 22% on Ga and 11% on S; and the lowest mode of the waves that double the cell, at q = (1/2, 0, 1/2), is 43 cm⁻¹, moving the atoms mostly along c, with 87% of its kinetic energy on Ag.", "At 600 K its phonons are strongly damped. Heat then also shifts their frequencies, which is left out, and can change the value by a third or more.", "A separate calculation of its harmonic spectrum, by frozen waves, found no imaginary mode at its own wavevectors."]}, "run_times": {"this_property": ["Drawing of randomly displaced supercells: 1 s on 4 vCPUs (Intel Xeon).", "r²SCAN single point, 54 runs: from 8 s (40 atoms, 9 k-points) to 19 s (40 atoms, 12 k-points) on 16 vCPUs (AMD EPYC), summing to 10 min.", "r²SCAN single point, 90 runs: from 7 s (24 atoms, 9 k-points) to 30 s (32 atoms, 12 k-points) on 4 vCPUs (AMD EPYC), summing to 25 min.", "r²SCAN DFPT permittivity and Born charges with their ground state (8 atoms, 5×5×5 k-mesh, further k-points of its own for the field's response): 34 s on 4 vCPUs (Intel Xeon 6975P-C).", "phono3py and FourPhonon, phonon Boltzmann transport with three-phonon scattering and randomly sampled four-phonon processes, after a fit of force constants to given forces (8 atoms, 1,210 three-phonon q-points): 2.8 min on 16 vCPUs (AMD EPYC).", "Together these used 5.2 vCPU-hours."]}}